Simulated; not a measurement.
{"formula": "LaAgTeS", "space_group": "R-3m", "property": "phonon spectrum", "method": {"name": "harmonic phonons by finite displacements in r²SCAN+rVV10", "program": "Our DFT code for the forces and phonopy 4.13 for the interpolation, with our own scripts for the force constants and sums", "known_error": "In our tests of r²SCAN, 11 of 136 crystals with a measured structure had an imaginary mode, and in 7 crystals whose lowest mode was at 20i to 73i cm⁻¹, VASP's lay within 9 cm⁻¹ of it."}, "notes": ["The force constants are from frozen waves at 4 distinct wavevectors, on a superlattice that is at least 9 Å across.", "The LO–TO splitting is from Born charges and ε∞ found by perturbation theory in our DFT code with r²SCAN.", "The optical frequencies at Γ are without the shift of the longitudinal modes.", "The zone's boundary is listed only where a wave doubles the cell.", "The dispersion's lines are in the reciprocal axes of the conventional cell, and run from Γ up to the wave that doubles the primitive cell. A point with * is interpolated, which is least sure for the lowest branches, and can make a real mode imaginary. At ζ = 0 the longitudinal modes have their shift for that direction. On a superlattice under 10 Å across, a low mode with * can be off by half or more, as one was in our test of HfVGe.", "A negative frequency is an imaginary one.", "Wavevectors q are in the reciprocal axes of the conventional cell.", "The values leave out spin–orbit coupling.", "The remaining notes are on the crystal's structure and ground state.", "r²SCAN+rVV10 puts Cu's and Ag's filled d levels too high, so such a compound's gap is typically 0.6 to 1.1 eV too narrow, and can close.", "With spin–orbit coupling a gap in r²SCAN+rVV10 is usually too narrow, so it needn't be nearer the real one than the gap without."], "caution": "Some of these results are doubtful; see the notes after them.", "values": {"has_imaginary_modes": true, "most_imaginary_frequency_cm-1": -13, "most_imaginary_at": "q = (0, 0, 3/2)", "highest_frequency_cm-1": 290, "optical_frequencies_at_gamma_cm-1": [22, 22, 55, 55, 59, 75, 75, 83, 94, 94, 107, 107, 112, 116, 152, 234, 234, 238, 241, 259, 259], "highest_longitudinal_frequency_at_gamma_cm-1": 282, "frequencies_at_zone_boundary_cm-1": {"q = (0, 0, 3/2)": [-13, -13, 31, 31, 48, 49, 55, 55, 68, 72, 72, 96, 96, 107, 107, 112, 141, 148, 235, 235, 238, 259, 259, 282], "q = (1/2, 0, 1/2)": [26, 38, 46, 46, 57, 61, 66, 74, 79, 83, 103, 113, 117, 118, 123, 126, 140, 149, 202, 205, 221, 263, 274, 287], "q = (0, 1/2, 1)": [29, 36, 43, 45, 57, 59, 67, 78, 80, 84, 101, 114, 115, 117, 123, 126, 139, 152, 202, 205, 221, 263, 275, 286]}, "dispersion_cm-1": {"(ζ, 0, 0)": {"ζ = 0": [0, 0, 0, 22, 22, 55, 55, 59, 75, 75, 83, 94, 107, 107, 111, 112, 116, 152, 234, 238, 241, 259, 259, 280], "ζ = 3/8*": [26, 38, 42, 47, 54, 58, 65, 69, 81, 89, 102, 112, 112, 114, 123, 128, 136, 142, 204, 208, 223, 262, 275, 288], "ζ = 3/4*": [28, 34, 34, 43, 48, 54, 61, 68, 79, 88, 98, 102, 107, 110, 114, 125, 131, 138, 213, 216, 228, 261, 276, 287], "ζ = 1*": [-12, -12, 29, 29, 34, 55, 55, 57, 72, 73, 73, 96, 96, 107, 107, 112, 139, 149, 234, 234, 238, 259, 259, 282], "ζ = 9/8*": [11, 26, 30, 33, 43, 54, 56, 63, 69, 73, 87, 97, 106, 107, 109, 112, 133, 142, 223, 233, 237, 259, 267, 283], "ζ = 3/2": [29, 36, 43, 45, 57, 59, 67, 78, 80, 84, 101, 114, 115, 117, 123, 126, 139, 152, 202, 205, 221, 263, 275, 286]}, "(ζ, ζ, 0)": {"ζ = 0": [0, 0, 0, 22, 22, 55, 55, 59, 75, 75, 83, 94, 107, 107, 111, 112, 116, 152, 234, 238, 241, 259, 259, 280], "ζ = 1/6*": [35, 36, 42, 42, 46, 60, 62, 69, 83, 86, 101, 109, 109, 113, 120, 123, 129, 133, 209, 213, 230, 260, 276, 287], "ζ = 1/4*": [39, 43, 43, 46, 55, 63, 70, 80, 80, 101, 106, 114, 114, 117, 122, 126, 129, 137, 201, 201, 232, 264, 273, 281], "ζ = 1/3*": [42, 45, 45, 46, 60, 60, 74, 75, 94, 109, 110, 113, 117, 121, 123, 124, 131, 131, 198, 198, 236, 268, 269, 276], "ζ = 1/2": [29, 36, 43, 45, 57, 59, 67, 78, 80, 84, 101, 114, 115, 117, 123, 126, 139, 152, 202, 205, 221, 263, 275, 286]}, "(0, 0, ζ)": {"ζ = 0": [0, 0, 0, 22, 22, 55, 55, 59, 75, 75, 83, 94, 94, 107, 107, 112, 134, 152, 234, 234, 238, 259, 259, 282], "ζ = 3/8*": [-6, -6, 13, 24, 24, 55, 55, 59, 74, 74, 81, 95, 95, 107, 107, 112, 135, 151, 234, 234, 238, 259, 259, 282], "ζ = 3/4*": [-11, -11, 26, 27, 27, 55, 55, 58, 73, 73, 76, 95, 95, 107, 107, 112, 137, 150, 234, 234, 238, 259, 259, 282], "ζ = 9/8*": [-13, -13, 30, 30, 38, 55, 55, 55, 71, 72, 72, 96, 96, 107, 107, 112, 140, 149, 235, 235, 238, 259, 259, 282], "ζ = 3/2": [-13, -13, 31, 31, 48, 49, 55, 55, 68, 72, 72, 96, 96, 107, 107, 112, 141, 148, 235, 235, 238, 259, 259, 282]}}, "density_of_states": {"bin_width_cm-1": 20, "percent_of_modes": [1, 8, 15, 12, 8, 17, 13, 2, 0, 1, 6, 5, 1, 8, 4], "percent_imaginary": 0.1}, "mean_frequency_cm-1": null, "zero_point_energy_meV_per_atom": null, "vibrational_entropy_J_per_K_mol_atoms": null, "isochoric_heat_capacity_J_per_K_mol_atoms": null}, "structure": {"cell": {"a": 4.676, "c": 35.118}, "sites": [["Ag", "6c", 0, 0, 0.1928], ["La", "6c", 0, 0, 0.3861], ["Te", "6c", 0, 0, 0.1115], ["S", "6c", 0, 0, 0.3034]], "relaxed_in": "r²SCAN+rVV10", "starting_structure": "a calculated one from the Alexandria database"}, "ground_state": {"method": "r²SCAN+rVV10", "program": "our DFT code", "energy_above_hull_meV_per_atom": 14, "magnetic_order": "none"}, "notes_on_the_results": {"notes": ["There are imaginary modes at 1 of the 4 wavevectors that were calculated. The lowest calculated mode is 13i cm⁻¹ at q = (0, 0, 3/2). It has 36% of its kinetic energy on Ag, 31% on Te and 27% on La, and moves the atoms mostly perpendicular to c. Ag moves furthest. So the crystal would probably distort at 0 K, unless zero-point motion prevents it. Heat can make such a structure stable, which harmonic phonons can't show.", "The sums over the modes don't count as values, since they need every mode to be real. With every imaginary mode taken as a real one of the same size, the sums over the zone give a mean frequency of 124 cm⁻¹, a zero-point energy of 23.1 meV per atom, and at 298 K an entropy of 43.3 and a heat capacity of 24.0 J/(K·mol of atoms). The lowest gap in the spectrum runs from 152 to 198 cm⁻¹."]}, "run_times": {"this_property": ["Our DFT code, r²SCAN+rVV10 single point (8 atoms, 128 k-points): 12 s on 4 vCPUs (AMD EPYC).", "Our DFT code, r²SCAN+rVV10 single point, 28 runs: from 10 s (8 atoms, 128 k-points) to 25 s (16 atoms, 64 k-points) on 16 vCPUs (AMD EPYC), summing to 8.1 min.", "Our DFT code, r²SCAN DFPT permittivity and Born charges with their ground state (8 atoms, 100 k-points, further k-points of its own for the field's response): 23 s on 16 vCPUs (AMD EPYC).", "phonopy, phonon spectrum and thermal properties from given force constants (8 atoms): 3 s on 4 vCPUs (Intel Xeon).", "phonopy, phonon density of states from given force constants (8 atoms): 2 s on 4 vCPUs (Intel Xeon).", "phonopy, phonon dispersion from given force constants (8 atoms): 2 s on 4 vCPUs (Intel Xeon).", "Together these used 2.3 vCPU-hours."]}}